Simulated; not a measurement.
{"subject": "Diffusion of one Cu adatom on Co(0001) under 3% of biaxial compression", "series": ["Adatoms on Co(0001) under 3% of biaxial compression, in which the adatom changes", "Cu adatoms on Co(0001), under strain, in which the biaxial strain changes"], "substrate": "The cell has Co₆₄ and one adatom, in 9.76 × 9.76 Å at 60°, and is 22.0 Å high. It was cut from the hcp crystal (a = 2.516 Å in RPBE, and r²SCAN+rVV10's c/a of 1.626), with close-packed rows along x, and its lowest 32 atoms are held. In RPBE the slab's moments of over 0.3 μB are all parallel. The clean slab was relaxed in each semilocal method, also from one random shake, which found nothing lower by over 0.02 eV. No other reconstruction was tried, whatever the real face does.", "method": {"RPBE": "Plane-wave PAW in the DFT code, with a cutoff of 420 eV (the middle of a smooth one), 3 × 3 k-points centred on Γ, Gaussian smearing of 0.15 eV extrapolated to zero, and a dipole correction. Spin is collinear, with a free moment. Each site and saddle is converged to 0.03 eV/Å on DFT's own forces, and each saddle's DFT curvature along its path is negative or nearly zero, unless a doubt says otherwise. Forces had an SCF tolerance of 1e-6 eV an atom, which is looser than the default. Each energy had the default, and the program's search for lower electronic states. In a magnetic slab that search keeps the order of the slab's moments.", "r²SCAN+rVV10": "Converged in the same way at its own lattice constant (-2.1%), with a cutoff of 510 eV. Its points began at RPBE's, and it had no search of its own for other sites or paths.", "search": "The learned potential PET-OMat-S v1.0.0, corrected to this case's 9 RPBE points, proposed the structures. From 6 unlike places it found 2 sites and traced 1 path between sites, and 4 exchanges with one surface atom, of which DFT followed the lowest if it came within about 0.6 eV of the hops. Every energy here is DFT's, but which sites a saddle joins, and the stability of each point in other directions, rest on that corrected potential. An exchange that DFT didn't follow can still end far below the adatom's lowest site.", "left_out": "The energies have no zero-point or thermal part, and no spin–orbit coupling. The cell is neutral, and the surface has no defects but those named."}, "known_errors": ["No measurement on a strained, capped, alloyed or partly covered metal was compared. Against 87 measured barriers on flat faces, mostly of metals, r²SCAN+rVV10's median error is 26% (0.08 eV), more often too high than too low, which misses our mark of 20%. Between cases that share an adatom or a substrate and differ by over 0.1 eV, it has the right order in 169 of 186 pairs, with a mean error of 47% of the mean difference. The measurements have errors too, and those of different laboratories sometimes differ severalfold. On the 67 that all three have, the median errors are 25% in r²SCAN+rVV10, 26% in PBEsol and 19% in RPBE.", "Against 26 measured adsorption energies of metal atoms, nearly all on metals, r²SCAN+rVV10's median error is 26% (0.53 eV; always guessing the measured median gives 15%), and it binds too strongly in 21. That misses our mark of 10%.", "A harder search from other starts, begun on another potential, was made for 24 random cases of this sort. It changed none of 31 barriers by over 0.03 eV, and 2 more had a value in only one of the searches. Rearranged structures are only met by chance, and it met one over 0.1 eV below the usual search's lowest in 1 of those cases. In one its lowest site was 1.6 eV (20%) higher.", "In 15 random cases on flat metals, two more layers with a finer k-mesh and more vacuum changed barriers by a mean of 0.01 eV (2% of their mean size) and at most 0.03 eV, and adsorption energies by a mean of 0.04 eV (1% or less of their mean size) and at most 0.14 eV. In 1 case the larger cell gave no barrier. In one more the two cells' lowest sites were unlike structures, 2.8 eV apart.", "In 11 random cases on flat metals, a wider cell changed barriers by a mean of 0.01 eV (3% of their mean size) and at most 0.07 eV, and adsorption energies by a mean of 0.04 eV (1% of their mean size) and at most 0.11 eV. In one more the two cells' lowest sites were unlike structures, 1.1 eV apart."], "meanings": "An adsorption energy is from the clean slab and the free atom, and is negative where the atom binds. A barrier for hopping is the highest saddle on the lowest route that was found from the adatom's lowest site to a copy of it, less that site's energy. A structure counts as rearranged, and not as a site, if an atom of the slab has left its place, or if the adatom lies over 2 Å below where it would touch the slab from above (by covalent radii).", "energies_eV": {"barrier for hopping, in the easiest direction": {"RPBE": 0.048, "r²SCAN+rVV10": 0.046}, "adsorption energy": {"RPBE": -2.491, "r²SCAN+rVV10": -3.351}}, "rates_per_second": {"about": "At 25, 100, 250 and 400 °C, for crossing one copy of that saddle from the site that its barrier counts from, by transition-state theory with no tunnelling or recrossing. Every method takes RPBE's prefactors, which treat the adatom alone, on a held slab, as a quantum harmonic oscillator. The prefactors haven't been checked against measurements, and an error of 0.1 eV in a barrier changes a rate 49-fold at 25 °C and 5.6-fold at 400 °C.", "hopping, in the easiest direction": {"prefactor": "1.6e12, 1.6e12, 1.6e12, 1.6e12 (from vibrations of 2.1, 2.1 and 5.4 THz at the site, and 2.7 and 5.4 THz across the saddle)", "RPBE": "2.4e11, 3.5e11, 5.4e11, 6.8e11", "r²SCAN+rVV10": "2.6e11, 3.7e11, 5.6e11, 7.1e11"}}, "routes_in_RPBE": {"barrier for hopping, in the easiest direction": "Routes of this height span the whole plane. On the corrected potential one of them has 2 moves, of 1.4 and 1.4 Å, and advances by (2.4, 0.0) Å."}, "sites_and_saddles_in_RPBE": {"lowest site": {"place": "an hcp hollow (above an atom of the second layer)", "nearest_neighbours_A": "3 Co at 2.43", "height_over_the_clean_slab's_outermost_atom_A": 1.98, "most_displaced_atom_of_the_slab": "Co, by 0.02 Å", "adatom's_Bader_charge_e": 0.04, "adatom's_Hirshfeld_moment_muB_along_the_top_layer's": 0.09, "change_in_the_work_function_eV": -0.54, "atoms_around_the_adatom_A": "Cu 0.00 0.00 0.00; Co -1.23 -0.71 -1.97; Co 0.00 1.43 -1.97; Co 1.24 -0.71 -1.97; Co -2.44 1.41 -1.96; Co 0.00 -2.81 -1.96; Co 2.44 1.41 -1.96; Co 0.00 0.00 -3.98"}, "saddle of the hop": {"energy_over_the_lowest_site_eV": 0.048, "place": "a bridge", "nearest_neighbours_A": "1 Co at 2.37, 1 Co at 2.38, 1 Co at 2.80", "height_over_the_clean_slab's_outermost_atom_A": 1.98, "most_displaced_atom_of_the_slab": "Co, by 0.07 Å", "adatom's_Bader_charge_e": 0.04, "adatom's_Hirshfeld_moment_muB_along_the_top_layer's": 0.07, "change_in_the_work_function_eV": -0.53, "adatom's_rough_share_of_the_motion_along_the_path": 0.98, "atoms_around_the_adatom_A": "Cu 0.00 0.00 0.00; Co -0.59 -1.10 -2.02; Co 0.66 1.07 -2.02; Co -1.77 1.02 -1.92; Co 1.84 -1.06 -1.92; Co -3.02 -1.08 -1.98; Co -0.58 3.16 -1.98; Co 0.65 -3.19 -1.98; Co 3.09 1.04 -1.98; Co 0.65 -0.37 -3.99; Co -1.80 -3.19 -1.99; Co 1.87 3.16 -1.99"}, "other site 1": {"energy_over_the_lowest_site_eV": 0.013, "place": "an fcc hollow (above no atom of the second layer)", "nearest_neighbours_A": "3 Co at 2.44", "height_over_the_clean_slab's_outermost_atom_A": 1.99, "most_displaced_atom_of_the_slab": "Co, by 0.02 Å", "adatom's_Bader_charge_e": 0.04, "adatom's_Hirshfeld_moment_muB_along_the_top_layer's": 0.06, "change_in_the_work_function_eV": -0.53, "atoms_around_the_adatom_A": "Cu 0.00 0.00 0.00; Co 1.22 0.71 -1.98; Co -0.01 -1.43 -1.98; Co -1.24 0.71 -1.98; Co 2.42 -1.41 -1.97; Co -0.01 2.81 -1.97; Co -2.45 -1.41 -1.97"}}, "clean_surface": {"work_function_eV": {"RPBE": 4.9, "r²SCAN+rVV10": 5.22}, "top_layer's_d_band_centre_from_the_Fermi_level_eV": {"RPBE": {"Co": -1.43}}, "largest_Hirshfeld_moment_of_an_atom_muB": {"RPBE": 1.69, "r²SCAN+rVV10": 1.81}}, "free_atom": {"moment_muB": {"RPBE": 1.0, "r²SCAN+rVV10": 1.0}}, "run_times": ["r²SCAN+rVV10 relaxation of a bulk metal in the DFT code (2 atoms): 14 s on 8 vCPUs (AMD EPYC).", "r²SCAN+rVV10 relaxation of a clean slab (64 atoms): 282 s on 16 vCPUs (AMD EPYC).", "RPBE relaxation of a bulk metal in the DFT code (2 atoms): 13 s on 8 vCPUs (AMD EPYC).", "RPBE relaxation of a clean slab, 2 runs (64 atoms): 45 to 402 s each on 16 vCPUs (Intel Xeon, Intel Xeon 6975P-C).", "search for sites and paths on the learned potential PET-OMat-S v1.0.0 (65 atoms): 76 s on 8 vCPUs (Intel Xeon).", "RPBE single points that steer the search in the DFT code, 3 runs (65 atoms): 65 to 154 s each on 16 vCPUs (AMD EPYC, Intel Xeon).", "search for sites and paths on the learned potential PET-OMat-S v1.0.0, corrected to the DFT points so far, 2 runs (65 atoms): 95 to 160 s each on 8 vCPUs (AMD EPYC, Intel Xeon).", "RPBE points that settle a minimum, and its search for lower states, in the DFT code, 2 runs (65 atoms): 133 to 155 s each on 16 vCPUs (AMD EPYC).", "RPBE points that settle a saddle, and its search for lower states, in the DFT code (65 atoms): 398 s on 16 vCPUs (AMD EPYC 9755).", "RPBE single point of a clean slab, with the search for lower states, in the DFT code (64 atoms): 152 s on 16 vCPUs (AMD EPYC).", "RPBE states of a free atom in the DFT code (1 atoms): 11 s on 8 vCPUs (AMD EPYC).", "RPBE single points for the adatom's vibrations in the DFT code, 2 runs (65 atoms): 179 to 629 s each on 16 vCPUs (AMD EPYC, Intel Xeon).", "r²SCAN+rVV10 single point of a clean slab, with the search for lower states, in the DFT code (64 atoms): 862 s on 16 vCPUs (Intel Xeon).", "r²SCAN+rVV10 states of a free atom in the DFT code (1 atoms): 30 s on 8 vCPUs (AMD EPYC).", "r²SCAN+rVV10 points that settle a minimum, and its search for lower states, in the DFT code, 2 runs (65 atoms): 283 to 769 s each on 16 vCPUs (AMD EPYC, Intel Xeon).", "r²SCAN+rVV10 points that settle a saddle, and its search for lower states, in the DFT code (65 atoms): 650 s on 16 vCPUs (Intel Xeon)."]}